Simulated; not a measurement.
{"reaction": "Ni(hfac)2 + H2O → Ni(OH)(hfac) + Hhfac", "what": "Exchange of hfac in bis(hexafluoroacetylacetonato)nickel with H2O, in the gas", "ligands": {"hfac": "hexafluoroacetylacetonato", "OH": "hydroxo"}, "about": "Each species is calculated as one uncharged molecule in vacuum, in its lowest form found, whatever its form in a real solid, liquid or vapour. Molecules are chosen to fill series, and some have never been made.", "series": ["Exchange of hfac in M(hfac)2 with H2O, in the gas", "Exchange of X in NiX2 with H2O, in the gas"], "method": {"program": "The DFT code, in Gaussian basis sets, with all electrons and scalar relativity (X2C).", "structures": "Shapes, conformers and spins were searched with the learned potential OrbMol-v2. The lowest few of each spin were then relaxed in PBE0-D3(BJ), which also gave the harmonic vibrations. That used x2c-TZVPPall on C and H, and the energies' basis on other atoms.", "energies": "Single points on those structures, each with a search for lower electronic states, in x2c-TZVPPall (quadruple zeta from K on) with added diffuse functions, and with no counterpoise correction. Open shells are unrestricted, and so is a singlet where that lowers it. Each species has the spin that is lowest in ωB97M-V, which is the main method. ωB97M(2) is a double hybrid. Its second-order term can fail badly for a partly filled d shell, above all in the first row.", "thermal_terms": "An ideal gas at 1 bar, of rigid rotors with PBE0-D3(BJ)'s unscaled harmonic vibrations. The entropy of modes under about 100 cm⁻¹ is damped by Grimme's formula. Only one conformer counts, so entropies and free energies of floppy molecules are rough. All the methods share these terms, and the spin–orbit shift.", "charges_and_bond_orders": "Intrinsic charges and spin populations come from the DFT code's own form of intrinsic atomic orbitals, and bond orders are Wiberg–Mayer indices in similar orbitals.", "spin_orbit_coupling": "Only degenerate radicals' first-order lowering is counted, from their PBE0 orbitals, or for a free atom from the DFT code's built-in PBE atom."}, "check_against_measurements": "This reaction counts as unchecked, as the check had too few cases like it. On 30 measured exchange enthalpies (nearly all the mean, per ligand, of replacing all of a centre's halides, methyls or hydrides with HF or water), ωB97M-V is off by a mean of 5 kJ/mol (11%), and passes the marks that were set beforehand.", "check_of_the_search": "Of 139 random reactions that were searched again, with 2.5 times the effort and other random starts, 0 of 263 species and 2 of 32 saddles came out over 4 kJ/mol lower. The largest fall in a barrier was 41 kJ/mol (13%). The reaction enthalpies moved by a mean of 0.1 kJ/mol (0.04%). That leaves out 1 whose repeat hadn't ended.", "doubts": ["Some of these results are doubtful; see the notes after them."], "products_less_reactants": {"enthalpy_at_298_K_kJ_per_mol": {"ωB97M-V": 122.7, "PBE0-D3(BJ)": 120.1, "r²SCAN-D4": 122.6, "ωB97M(2)": 118.6}, "agreement": "The 4 values agree on its sign. They span 4 kJ/mol, or 3% of ωB97M-V's.", "its_parts_kJ_per_mol": {"ωB97M-V electronic energy": 122.9, "spin–orbit shift": 0.0, "PBE0-D3(BJ) zero-point energy": 4.6, "heating to 298 K": -4.8}, "PBE0-D3(BJ)_entropy_at_298_K_J_per_mol_K": 60, "ωB97M-V_Gibbs_energy_at_1_bar_kJ_per_mol": {"298 K": 105, "500 K": 91, "700 K": 78}, "D3(BJ)_dispersion's_part_of_PBE0's_value_kJ_per_mol": 8.5}, "barrier": {"path": "One step, in the reactant's spin, in which one molecule of the co-reactant binds to the centre, and passes a hydrogen to the leaving ligand's donor atom. No other mechanism was searched, and one may be faster. Any complex of the two reactants isn't calculated here. Where a Lewis acid meets a base such as NH3 or H2O, the barrier from their complex can be higher by 100 kJ/mol or more.", "no_result": "In 32 tries the learned potential OrbMol-v2 found no saddle point that joins these reactants and products. That doesn't show that there is none."}, "species": [{"species": "Ni(hfac)2", "name": "bis(hexafluoroacetylacetonato)nickel", "formula": "C10H2F12NiO4", "spin": "triplet", "⟨S²⟩_in_ωB97M-V": 2.005, "spins_tried": ["singlet", "triplet"], "electronic_energies_of_other_low_spins_over_this_one_kJ_per_mol": {"broken-symmetry singlet (a mixture of spins, with ⟨S²⟩ = 0.28 in ωB97M-V)": {"ωB97M-V": 1.9, "PBE0-D3(BJ)": 4.0, "r²SCAN-D4": -15.6, "ωB97M(2)": -34.7}}, "starts_relaxed": {"by the learned potential": 66, "by DFT, until clearly higher": 7}, "in_PBE0-D3(BJ)": {"bonds_to_the_centre": [{"ligand": "hfac", "count": 2, "binds": "by 2 of its 2 possible donor atoms", "distances_Å": {"Ni–O": [1.91, 1.926]}, "sum_of_those_bonds'_orders": 0.6, "ligand's_intrinsic_charge_e": -0.67}], "angles_degrees": {"O–Ni–O": [94, 104, 107, 150]}, "centre's_charge_e": {"intrinsic": 1.34, "Bader": 1.36}, "centre's_intrinsic_spin_population": 1.71, "dipole_moment_D": 0.5, "highest_filled_level_eV": -8.22, "orbital_gap_eV": 5.06, "zero_point_energy_kJ_per_mol": 356.0, "entropy_at_298_K_J_per_mol_K": 729, "strongest_harmonic_infrared_bands_[cm⁻¹,km/mol]": [[1205, 850], [1243, 1017], [1280, 963], [1528, 586], [1691, 768]], "atoms_Å": "Ni 0.000 0.000 0.000; F -3.389 -1.049 2.962; C -2.145 -1.271 3.381; F -2.145 -2.396 4.096; F -1.789 -0.272 4.184; C -1.193 -1.341 2.176; O -1.158 -0.278 1.514; C -0.504 -2.527 1.932; C 0.327 -2.672 0.829; C 0.996 -4.032 0.572; F 0.582 -4.524 -0.595; F 2.317 -3.889 0.520; F 0.712 -4.924 1.520; O 0.614 -1.808 -0.037; H -0.644 -3.362 2.598; F -2.422 3.687 -1.143; C -1.168 3.700 -1.587; F -1.179 3.385 -2.881; F -0.700 4.941 -1.468; C -0.323 2.678 -0.810; O -0.771 1.507 -0.885; C 0.812 3.114 -0.139; C 1.655 2.224 0.522; C 2.928 2.767 1.193; F 3.033 4.091 1.087; F 2.928 2.455 2.486; F 4.004 2.221 0.630; O 1.527 0.983 0.641; H 1.063 4.161 -0.155"}}, {"species": "H2O", "name": "water", "formula": "H2O", "smiles": "O", "spin": "singlet"}, {"species": "Ni(OH)(hfac)", "name": "(hexafluoroacetylacetonato)(hydroxo)nickel", "formula": "C5H2F6NiO3", "spin": "triplet", "⟨S²⟩_in_ωB97M-V": 2.008, "spins_tried": ["singlet", "triplet"], "electronic_energies_of_other_low_spins_over_this_one_kJ_per_mol": {"broken-symmetry singlet (a mixture of spins, with ⟨S²⟩ = 0.78 in ωB97M-V)": {"ωB97M-V": 42.7, "PBE0-D3(BJ)": 38.3, "r²SCAN-D4": 32.4, "ωB97M(2)": 26.3}}, "starts_relaxed": {"by the learned potential": 66, "by DFT, until clearly higher": 6}, "in_PBE0-D3(BJ)": {"bonds_to_the_centre": [{"ligand": "OH", "count": 1, "distances_Å": {"Ni–O": 1.74}, "bond_order": 0.74, "relaxed_force_constant_N_per_m": 372, "ligand's_intrinsic_charge_e": -0.57}, {"ligand": "hfac", "count": 1, "binds": "by 2 of its 2 possible donor atoms", "distances_Å": {"Ni–O": [1.877, 1.95]}, "sum_of_those_bonds'_orders": 0.59, "ligand's_intrinsic_charge_e": -0.68}], "angles_degrees": {"O–Ni–O": [93, 110, 157]}, "centre's_charge_e": {"intrinsic": 1.25, "Bader": 1.25}, "centre's_intrinsic_spin_population": 1.65, "dipole_moment_D": 1.1, "highest_filled_level_eV": -8.19, "orbital_gap_eV": 4.81, "zero_point_energy_kJ_per_mol": 212.4, "entropy_at_298_K_J_per_mol_K": 531, "strongest_harmonic_infrared_bands_[cm⁻¹,km/mol]": [[681, 329], [1206, 507], [1244, 494], [1280, 484], [1697, 322]], "atoms_Å": "Ni 0.000 0.000 0.000; O -1.218 -1.181 0.389; H -1.499 -1.820 -0.266; F 0.738 -0.090 -4.553; C 1.841 -0.025 -3.812; F 2.699 0.795 -4.417; F 2.389 -1.238 -3.768; C 1.490 0.442 -2.388; O 0.671 -0.299 -1.807; C 2.095 1.600 -1.890; C 1.824 2.053 -0.612; C 2.522 3.321 -0.102; F 3.237 3.040 0.985; F 3.341 3.849 -1.011; F 1.614 4.241 0.220; O 1.043 1.542 0.239; H 2.789 2.143 -2.509"}}, {"species": "Hhfac", "name": "hexafluoroacetylacetone (enol)", "formula": "C5H2F6O2", "smiles": "O=C(/C=C(\\O)C(F)(F)F)C(F)(F)F", "spin": "singlet"}], "notes_on_the_results": {"doubts": ["The methods disagree on the spin of Ni(hfac)2: the broken-symmetry singlet (a mixture of spins, with ⟨S²⟩ = 0.28 in ωB97M-V) is lower in r²SCAN-D4 and ωB97M(2). Every value is for the triplet."]}, "run_times": ["search over shapes, conformers and spins, with the learned potential OrbMol-v2, 4 runs (3 to 29 atoms): 13 to 585 s each on 4 vCPUs (AMD EPYC, Intel Xeon).", "PBE0-D3(BJ) relaxations and vibrations, in the DFT code (29 atoms): 15,217 s on 16 vCPUs (AMD EPYC).", "single points in four functionals, with PBE0's charges and bond orders, in the DFT code, 2 runs (29 atoms): 942 to 1,540 s each on 16 vCPUs (AMD EPYC).", "PBE0-D3(BJ) relaxations and vibrations, in the DFT code (3 atoms): 7 s on 4 vCPUs (AMD EPYC).", "single points in four functionals, with PBE0's charges and bond orders, in the DFT code (3 atoms): 13 s on 4 vCPUs (AMD EPYC).", "PBE0-D3(BJ) relaxations and vibrations, in the DFT code, 2 runs (15 to 17 atoms): 81 to 7,433 s each on 8 vCPUs (AMD EPYC).", "single points in four functionals, with PBE0's charges and bond orders, in the DFT code, 3 runs (15 to 17 atoms): 58 to 1,021 s each on 8 vCPUs (AMD EPYC).", "search for the saddle point, with the learned potential OrbMol-v2 (32 atoms): 1,031 s on 4 vCPUs (AMD EPYC)."]}